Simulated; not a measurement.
{"material": "rutile TiO₂ with 1 Y for Ti and 1 Cl for O in 8 formula units, in the lowest arrangement found, stress-free", "wanted": "its energy against competing phases", "series": ["rutile TiO₂ with 1 M for Ti and 1 Cl for O in 8 formula units, in the lowest arrangement found, stress-free: M changes", "rutile TiO₂ with 1 Y for Ti in 8 formula units, made neutral, in the lowest arrangement found, stress-free: what makes it neutral changes", "rutile TiO₂ with n times 1 Y for Ti and 1 Cl for O, in the lowest arrangement found, stress-free: the share changes"], "method": "Plane-wave PAW DFT in VASP 6.6.1 (a patched build, r10), at 0 K and without spin, in a neutral periodic cell, Ti₇YO₁₅Cl. It has a cutoff of 600 eV, mostly the GW potentials, a correction for Pulay stress, and 16 k-points, moved a quarter of a step off Γ. The learned potential PET-MAD relaxed all 5 distinct arrangements of the added and missing atoms. It then searched for distortions from 184 shaken starts, and PBEsol relaxed its lowest 2 minima and went on from the lowest. The arrangements had two searches, of which the second and longer favoured symmetric ones, and replaced the first only if PBEsol put it 3 meV per formula unit lower. Each functional relaxed the atoms and the lattice itself, and went on downhill wherever a vibration at Γ was unstable, alone or with a strain, whose stiffness was taken from the learned potential. So only distortions with this cell's period were tried. Each other phase has its own search and relaxations, in a cell and on a k-mesh of its own. The α-PbO₂-type cell had no test of its vibrations in DFT. HSE06's energies are for the r²SCAN+rVV10 structures, as PBEsol's on a fine k-mesh plus the hybrid's change from it on a coarse one.", "definitions": "A formula unit is that of the undoped host, TiO₂, with its share of any added or missing atoms. Energies have no zero-point or thermal part, and no surfaces. A cell's framework is the bonds of the cations on Ti's sites, up to 1.3 times each one's mean length. The cell counts as its phase while it keeps most of the ideal framework's bonds, gains few others, and keeps roughly its shape, so it may be tilted, distorted, or rebuilt around a dopant. Coordinations are Hoppe's effective ones.", "known_errors": ["Against measurements, where the first method is judged by marks that were set beforehand.", "The enthalpy from undoped rutile to anatase, brookite and α-PbO₂-type TiO₂, in r²SCAN+rVV10, PBEsol, the LDA and HSE06: 3 changes are off by 169%, 287%, 240% and 305% of their mean size (mark 50%); the sign is right in 0, 0, 0 and 0 of 3 (mark 100%). That misses.", "Every method here puts undoped anatase, brookite and α-PbO₂-type TiO₂ below rutile, though all three are measured to lie above it.", "In four cases, finer k-meshes moved these energies by up to 1.5 meV per formula unit (6% of that difference), and HSE06's by up to 4 meV (1% of that one).", "A doped cell is one arrangement, and not an average over them. So the arrangement, and the cell's shape, can decide the sign of a change, and of a trend with the share.", "The learned potential slightly favours polar forms. Of the first 135 cells that were searched again from another seed, two ended lower, by 1 and 4 meV per formula unit. "], "doubts": ["Some of these results are doubtful; see the notes after them."], "the anatase phase's energy over the rutile one's, in meV per formula unit": {"r²SCAN+rVV10": 123.7, "PBEsol": 65.9, "LDA": 76.6, "HSE06": 70.7, "methods_agree_on_the_sign": "yes"}, "the α-PbO₂-type phase's energy over the rutile one's, in meV per formula unit": {"r²SCAN+rVV10": 16.4, "PBEsol": 21.6, "LDA": 0.2, "HSE06": 54.5, "methods_agree_on_the_sign": "too close to tell"}, "changes": {"from": "rutile TiO₂, stress-free", "the anatase phase's energy over the rutile one's, in meV per formula unit": {"r²SCAN+rVV10": 128.0, "PBEsol": 128.7, "LDA": 111.2, "HSE06": 162.0, "methods_agree_on_the_sign": "yes"}, "the α-PbO₂-type phase's energy over the rutile one's, in meV per formula unit": {"r²SCAN+rVV10": 43.0, "PBEsol": 44.0, "LDA": 28.7, "HSE06": 60.7, "methods_agree_on_the_sign": "yes"}}, "each_phase_in_r²SCAN+rVV10": {"rutile": {"space_group": "Cm", "a_b_c_A": [4.791, 4.791, 3.045], "volume_per_formula_unit_A3": 34.79, "mean_bond_A_and_coordination": {"Ti": [1.922, 5.1], "Y": [2.249, 5.9]}, "framework's_bonds": {"ideal": 48, "lost": 5, "new": 0}, "largest_shift_from_an_ideal_site_A": 0.44, "HSE06_gap_eV": 3.76}, "anatase": {"space_group": "Cm", "a_b_c_A": [3.849, 3.851, 9.984], "volume_per_formula_unit_A3": 36.93, "mean_bond_A_and_coordination": {"Ti": [1.94, 5.4], "Y": [2.224, 5.8]}, "framework's_bonds": {"ideal": 48, "lost": 1, "new": 0}, "largest_shift_from_an_ideal_site_A": 1.09, "HSE06_gap_eV": 3.87}, "α-PbO₂-type": {"space_group": "P1", "a_b_c_A": [4.809, 5.605, 4.996], "volume_per_formula_unit_A3": 33.54, "mean_bond_A_and_coordination": {"Y": [2.284, 5.9], "Ti": [1.917, 4.8]}, "framework's_bonds": {"ideal": 48, "lost": 4, "new": 3}, "largest_shift_from_an_ideal_site_A": 0.83, "HSE06_gap_eV": 4.14}}, "notes_on_the_results": {"doubts": ["The α-PbO₂-type cell is partly rebuilt, since its framework has 3 bonds that the ideal phase lacks.", "The functionals end in different forms of the α-PbO₂-type cell, whose framework's bonds number 47 in r²SCAN+rVV10, 46 in PBEsol and 49 in the LDA."]}, "run_times": ["a search with the learned potential PET-MAD, 3 runs (24 atoms): 107 to 130 s each on 16 vCPUs (AMD EPYC, Intel Xeon).", "a search with the learned potential PET-MAD, 3 runs (24 atoms): 132 to 179 s each on 32 vCPUs (AMD EPYC, Intel Xeon).", "PBEsol relaxation in VASP, 15 runs (24 atoms): 91 to 739 s each on 16 vCPUs (AMD EPYC, Intel Xeon).", "PBEsol forces on displaced atoms in VASP, 21 runs (24 atoms): 776 to 1,585 s each on 16 vCPUs (AMD EPYC, Intel Xeon).", "r²SCAN+rVV10 relaxation in VASP, 5 runs (24 atoms): 223 to 1,517 s each on 16 vCPUs (AMD EPYC, Intel Xeon).", "PBEsol permittivity and Born charges by perturbation theory in VASP, 3 runs (24 atoms): 580 to 1,705 s each on 16 vCPUs (AMD EPYC).", "r²SCAN+rVV10 forces on displaced atoms in VASP, 6 runs (24 atoms): 832 to 1,414 s each on 16 vCPUs (AMD EPYC, Intel Xeon).", "r²SCAN+rVV10 relaxation under constant forces in VASP, 4 runs (24 atoms): 1,208 to 1,694 s each on 16 vCPUs (AMD EPYC).", "r²SCAN+rVV10 levels on a fine mesh in VASP (24 atoms): 555 s on 16 vCPUs (AMD EPYC).", "PBEsol relaxation under constant forces in VASP, 3 runs (24 atoms): 150 to 1,234 s each on 16 vCPUs (AMD EPYC, Intel Xeon).", "PBEsol levels on a fine mesh in VASP, 4 runs (24 atoms): 198 to 350 s each on 16 vCPUs (AMD EPYC, Intel Xeon).", "LDA relaxation in VASP, 3 runs (24 atoms): 185 to 646 s each on 16 vCPUs (AMD EPYC, Intel Xeon).", "LDA forces on displaced atoms in VASP, 11 runs (24 atoms): 97 to 1,175 s each on 16 vCPUs (AMD EPYC, Intel Xeon).", "LDA permittivity and Born charges by perturbation theory in VASP (24 atoms): 1,558 s on 16 vCPUs (AMD EPYC).", "LDA relaxation under constant forces in VASP, 2 runs (24 atoms): 353 to 391 s each on 16 vCPUs (AMD EPYC).", "LDA levels on a fine mesh in VASP (24 atoms): 396 s on 16 vCPUs (AMD EPYC).", "HSE06 single point in VASP, 3 runs (24 atoms): 565 to 701 s each on 32 vCPUs (AMD EPYC, Intel Xeon).", "dielectric-dependent hybrid single point in VASP (24 atoms): 594 s on 32 vCPUs (Intel Xeon)."]}